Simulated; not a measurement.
{"material": "amorphous SiO₂/largely crystalline HfO₂ with an oxide layer of 50% Dy and 50% W", "family": "dipole layers between amorphous silica and largely crystalline hafnia", "design": {"dopant": "Dy", "codopant": "W", "share": 50}, "added_cations_1e14_per_cm2": {"Dy": 3.63, "W": 3.63}, "method": "Learned potentials made this structure. NEP89 quenched the two films, and PET-MAD relaxed them, and then, with every mass set to 25 u, melted the middle of the stack at 5000 K, held it at 3200 K for 4.5 ps, cooled it to 1400 K in 9 ps and then to 100 K, and relaxed it. r²SCAN in our DFT code at 500 eV (PAW, Γ point, dipole correction) then relaxed it for up to 12 steps, towards 0.12 eV/Å. Atoms tagged 0 stayed where the potentials put them, and those tagged 2 moved as one body. The undoped stacks' and crystalline oxides' values were calculated beforehand in our DFT code, with the same PAW files. A threshold shift is the vacuum step of a blank, which is the same stack with a layer of HfO₂, less this stack's. The learned potential is poor for open 4f shells, so it melted Y in place of Dy, and only the DFT relaxation tells the two apart. There Dy is trivalent, with its 4f electrons held in the core, so their levels are left out of the gap.", "check_against_measurements": "This method missed its check: for six elements, differences between mean shifts were 0.32 V off, where 0.25 was allowed and predicting no change gives 0.44. That supports a large change's direction, and not its size. The other quantities are unchecked. Measured with Dy alone, in other stacks: about −0.25 V from a 1 nm cap, of which an unknown share reached the interface (Van Elshocht et al., Journal of Vacuum Science and Technology B 27, 209, 2009). No measured shift was compared for W.", "limits": "There is no silicon channel, gate metal or fixed charge, and the layer was put at the interface by hand. The potentials have no explicit long-range electrostatics. PET-MAD's energies favour large dipoles more than r²SCAN's do, so it probably exaggerates differences between layers. The slab's free faces can set its gap. The melt's height is fixed by an assumed volume for each oxide, which the added thickness mostly repeats.", "note": "This is one small glass. Its step scatters from glass to glass by 0.6 to 1.2 V, depending on the layer, so only the mean of many is a prediction. A state's shares are as our DFT code divides it among the atoms, and another division would give other shares.", "caution": "Some of these results are doubtful; see the notes after them.", "zero_of_the_shifts": "The blank only adds HfO₂ to HfO₂, which should shift nothing, yet its vacuum step lies 0.26 ± 0.05 V from that of the stack with no layer, for an unknown cause. So the zero of these shifts is unsure by about that much, and those from the blank were mostly more negative than the measured ones.", "threshold_shift_of_all_cells_V": {"mean": -0.297, "standard_error": 0.073, "cells": 128, "mean_from_the_stack_with_no_layer": -0.032}, "r2SCAN": {"vacuum_step_hafnia_less_silica_eV": 0.051, "slab_gap_eV": 3.567, "highest_filled_state_shares": {"O": 0.95, "Si": 0.0, "Hf": 0.05, "W": 0.0, "Dy": 0.0}, "lowest_empty_state_shares": {"O": 0.42, "Si": 0.03, "Hf": 0.06, "W": 0.46, "Dy": 0.03}, "threshold_shift_V": -1.544, "largest_force_left_eV_per_angstrom": 0.652, "dopants": {"Dy": {"effective_coordination_number": 5.38, "oxygen_bond_angstrom": 2.276, "share_of_its_oxygens_on_Si": 0.31, "share_of_its_oxygens_on_Hf": 0.31}, "W": {"effective_coordination_number": 4.21, "oxygen_bond_angstrom": 1.806, "share_of_its_oxygens_on_Si": 0.0, "share_of_its_oxygens_on_Hf": 0.53}}, "Si_O_Si_bridges": 45, "oxygens_on_one_Si": 5, "O_O_bonds": 0}, "HSE06_on_that_structure": {"vacuum_step_hafnia_less_silica_eV": 0.004, "slab_gap_eV": 4.608}, "structure_from_the_learned_potentials": {"cell_angstrom": [10.5, 10.5, 30.0], "elements": "O Si Si O O Si Si O O Si O O Si O O O O O Si O O O O O O O O O Si O O Si O O O Si Si O O O Si O O O Si O O Si O O Si Si Si O Si O O O O Si O O Si Si Si O Si Si O O O O Hf Hf O Hf Hf O O O Hf Hf O O O O O O O O O O Hf O O O Hf Hf Hf O O O O O O Hf O Hf O O O O O O O O O Hf Hf Hf O O O Hf O O O Hf O O Hf Hf Hf O O Hf O O Hf O O Hf O Hf O O O W Dy O Dy O W O O O W O O O O O O O Dy O Dy W O O", "tags": "10001011111010010011000010101010111011110000100001011100011010100010011012111211221212221212222112122111222112121122222121111112121121222211112211111111111111111111111111", "positions_angstrom": [[10.476, 10.355, 10.193], [2.773, 7.508, 6.091], [5.548, 6.995, 6.895], [3.584, 1.217, 7.836], [2.727, 0.735, 10.482], [3.217, 6.475, 8.602], [10.278, 4.804, 10.567], [3.473, 1.874, 12.856], [5.055, 0.246, 9.717], [6.284, 10.175, 10.562], [8.345, 2.397, 9.352], [2.497, 7.604, 7.691], [2.95, 0.539, 12.113], [8.548, 8.969, 5.933], [0.393, 4.509, 6.67], [0.934, 8.59, 11.94], [6.854, 7.806, 7.407], [10.115, 5.268, 9.033], [3.837, 1.239, 9.418], [5.951, 8.718, 11.158], [9.142, 8.653, 8.504], [6.147, 5.694, 6.134], [2.276, 0.732, 5.704], [8.913, 0.657, 7.471], [0.722, 3.575, 10.914], [10.33, 0.14, 5.326], [1.304, 0.557, 12.516], [8.212, 4.478, 7.377], [0.196, 10.078, 11.795], [4.796, 1.503, 5.554], [8.74, 4.532, 11.008], [2.027, 4.667, 6.624], [2.765, 6.781, 10.325], [9.248, 10.261, 12.5], [4.086, 2.787, 9.783], [0.05, 9.358, 8.924], [5.247, 3.871, 9.617], [3.785, 9.668, 12.373], [6.598, 0.554, 11.88], [3.487, 7.656, 15.215], [6.69, 4.342, 6.834], [7.545, 0.778, 5.21], [4.416, 7.71, 5.939], [2.776, 3.269, 6.214], [7.981, 0.813, 12.71], [5.593, 3.934, 7.977], [2.401, 5.958, 5.656], [9.656, 5.201, 7.486], [9.346, 6.672, 6.875], [8.465, 2.218, 12.04], [8.824, 0.057, 5.938], [3.796, 5.921, 11.535], [1.157, 7.413, 10.848], [0.812, 8.029, 9.447], [1.202, 10.078, 6.031], [2.55, 5.073, 8.112], [4.798, 6.534, 8.256], [0.356, 6.133, 11.348], [4.665, 5.212, 10.357], [6.364, 1.635, 5.967], [6.434, 3.428, 10.611], [6.475, 1.238, 7.549], [8.005, 3.122, 10.784], [3.366, 1.736, 6.321], [7.773, 1.135, 8.533], [0.888, 9.844, 7.622], [5.082, 8.622, 12.585], [8.456, 7.984, 7.199], [6.737, 3.186, 5.722], [2.926, 4.982, 12.451], [7.533, 10.41, 9.57], [1.851, 8.677, 5.438], [2.593, 0.206, 19.187], [4.569, 2.163, 24.364], [9.907, 2.093, 20.243], [7.89, 2.848, 20.492], [0.791, 8.443, 20.708], [2.818, 1.014, 24.788], [6.059, 0.914, 16.709], [0.889, 9.445, 18.896], [2.816, 10.08, 23.261], [6.321, 10.079, 23.259], [9.445, 2.753, 16.372], [4.568, 3.416, 22.782], [6.31, 9.976, 21.22], [6.321, 8.706, 24.729], [9.819, 8.705, 24.74], [8.08, 8.668, 22.778], [3.818, 1.61, 18.213], [2.816, 6.267, 24.789], [9.92, 9.948, 21.192], [4.569, 0.691, 22.973], [9.816, 4.825, 23.265], [8.068, 5.944, 22.969], [6.32, 1.014, 24.787], [9.53, 4.599, 21.072], [8.124, 9.289, 20.533], [4.568, 7.413, 24.361], [2.58, 3.045, 17.516], [1.06, 8.667, 22.778], [8.071, 3.418, 22.78], [8.659, 8.679, 18.726], [8.299, 3.288, 18.676], [5.843, 2.632, 19.935], [1.068, 0.694, 22.972], [2.815, 4.826, 23.267], [4.567, 5.941, 22.974], [1.041, 3.208, 20.705], [9.516, 7.453, 20.905], [6.32, 3.455, 24.735], [2.22, 1.688, 20.451], [8.071, 0.694, 22.969], [1.22, 4.159, 18.898], [10.161, 3.781, 13.877], [1.067, 3.416, 22.785], [2.814, 8.706, 24.729], [6.318, 6.266, 24.788], [8.071, 2.161, 24.363], [6.318, 4.827, 23.264], [4.569, 4.6, 20.258], [4.57, 8.666, 22.778], [3.93, 4.393, 18.376], [1.859, 4.837, 16.624], [5.764, 1.029, 18.719], [7.514, 0.836, 14.226], [1.134, 1.595, 17.906], [7.165, 3.409, 14.644], [8.07, 7.413, 24.36], [2.732, 9.378, 20.913], [9.814, 3.453, 24.739], [9.526, 1.718, 18.183], [10.04, 8.934, 17.356], [1.065, 7.414, 24.362], [2.802, 4.437, 21.162], [9.815, 6.262, 24.79], [9.819, 10.075, 23.263], [9.818, 1.01, 24.79], [1.066, 5.942, 22.974], [4.876, 8.452, 20.68], [3.564, 0.16, 15.001], [7.795, 0.803, 19.436], [8.162, 6.091, 20.51], [2.818, 3.456, 24.74], [1.068, 2.16, 24.367], [4.657, 9.974, 19.331], [5.906, 8.909, 13.912], [6.814, 7.629, 20.585], [8.832, 3.832, 15.112], [1.63, 3.295, 12.784], [6.154, 5.75, 16.134], [5.132, 1.88, 14.906], [9.096, 0.135, 16.945], [1.479, 5.98, 18.209], [1.017, 9.187, 15.747], [8.712, 5.439, 15.859], [2.924, 6.886, 17.732], [2.815, 9.224, 15.763], [0.095, 6.854, 17.545], [4.478, 7.088, 12.392], [1.415, 6.657, 19.914], [4.471, 6.578, 20.174], [3.774, 3.27, 15.794], [8.575, 7.99, 16.041], [3.143, 9.51, 17.442], [3.944, 5.623, 16.232], [7.789, 6.037, 18.496], [7.174, 9.753, 15.677], [7.394, 6.776, 16.91], [6.612, 4.769, 21.058], [6.288, 8.143, 17.172]]}, "structure_after_r2SCAN": {"cell_angstrom": [10.5, 10.5, 30.0], "elements": "O Si Si O O Si Si O O Si O O Si O O O O O Si O O O O O O O O O Si O O Si O O O Si Si O O O Si O O O Si O O Si O O Si Si Si O Si O O O O Si O O Si Si Si O Si Si O O O O Hf Hf O Hf Hf O O O Hf Hf O O O O O O O O O O Hf O O O Hf Hf Hf O O O O O O Hf O Hf O O O O O O O O O Hf Hf Hf O O O Hf O O O Hf O O Hf Hf Hf O O Hf O O Hf O O Hf O Hf O O O W Dy O Dy O W O O O W O O O O O O O Dy O Dy W O O", "tags": "10001011111010010011000010101010111011110000100001011100011010100010011012111211221212221212222112122111222112121122222121111112121121222211112211111111111111111111111111", "positions_angstrom": [[10.306, 10.326, 10.187], [2.773, 7.508, 6.091], [5.548, 6.995, 6.895], [3.584, 1.217, 7.836], [2.532, 0.622, 10.214], [3.217, 6.475, 8.602], [10.445, 4.738, 10.547], [3.51, 1.557, 12.456], [4.93, 0.004, 9.604], [6.226, 10.131, 10.458], [8.317, 2.418, 9.301], [2.497, 7.604, 7.691], [2.731, 0.317, 11.817], [8.548, 8.969, 5.933], [0.393, 4.509, 6.67], [0.73, 8.558, 11.95], [6.854, 7.806, 7.407], [10.115, 5.268, 9.033], [3.815, 1.133, 9.387], [5.976, 8.682, 11.099], [9.142, 8.653, 8.504], [6.147, 5.694, 6.134], [2.276, 0.732, 5.704], [8.913, 0.657, 7.471], [1.052, 3.636, 10.822], [10.33, 0.14, 5.326], [1.149, 0.514, 12.353], [8.212, 4.478, 7.377], [-0.036, 10.022, 11.789], [4.796, 1.503, 5.554], [8.941, 4.4, 11.038], [2.027, 4.667, 6.624], [2.746, 6.736, 10.364], [9.017, 10.144, 12.51], [4.264, 2.601, 9.853], [0.05, 9.358, 8.924], [5.281, 3.806, 9.616], [3.469, 9.36, 11.903], [6.438, 0.627, 11.701], [2.831, 7.334, 14.372], [6.69, 4.342, 6.834], [7.545, 0.778, 5.21], [4.416, 7.71, 5.939], [2.776, 3.269, 6.214], [7.793, 0.79, 12.624], [5.593, 3.934, 7.977], [2.401, 5.958, 5.656], [9.656, 5.201, 7.486], [9.346, 6.672, 6.875], [8.527, 2.023, 11.865], [8.824, 0.057, 5.938], [3.797, 5.836, 11.525], [1.126, 7.418, 10.867], [0.865, 8.068, 9.461], [1.202, 10.078, 6.031], [2.55, 5.073, 8.112], [4.798, 6.534, 8.256], [0.394, 6.107, 11.341], [4.512, 5.09, 10.281], [6.364, 1.635, 5.967], [6.523, 3.59, 10.61], [6.475, 1.238, 7.549], [8.057, 3.107, 10.771], [3.366, 1.736, 6.321], [7.773, 1.135, 8.533], [0.888, 9.844, 7.622], [4.885, 8.593, 12.35], [8.456, 7.984, 7.199], [6.737, 3.186, 5.722], [3.146, 4.935, 12.681], [7.495, 10.385, 9.514], [1.851, 8.677, 5.438], [2.114, -0.16, 18.498], [4.13, 1.744, 23.62], [9.527, 1.725, 19.559], [7.518, 2.452, 19.829], [0.386, 8.022, 20.001], [2.378, 0.596, 24.044], [5.661, 0.479, 16.363], [0.382, 9.09, 18.251], [2.376, 9.661, 22.517], [5.882, 9.66, 22.515], [9.269, 2.454, 15.738], [4.129, 2.997, 22.038], [5.837, 9.653, 20.369], [5.881, 8.287, 23.985], [9.379, 8.286, 23.996], [7.64, 8.249, 22.034], [3.424, 1.146, 17.528], [2.377, 5.848, 24.045], [9.476, 9.521, 20.464], [4.129, 0.272, 22.229], [9.377, 4.406, 22.521], [7.629, 5.525, 22.225], [5.88, 0.595, 24.043], [9.091, 4.21, 20.355], [7.698, 8.894, 19.774], [4.129, 6.994, 23.617], [2.258, 2.644, 16.805], [0.621, 8.248, 22.034], [7.631, 2.999, 22.036], [8.112, 8.31, 17.915], [7.891, 2.948, 18.018], [5.414, 2.188, 19.384], [0.628, 0.276, 22.228], [2.376, 4.408, 22.523], [4.128, 5.522, 22.23], [0.676, 2.849, 19.964], [9.104, 7.042, 20.023], [5.88, 3.036, 23.991], [1.854, 1.324, 19.793], [7.631, 0.275, 22.225], [0.883, 3.809, 18.123], [10.432, 3.865, 13.517], [0.628, 2.997, 22.041], [2.375, 8.288, 23.985], [5.879, 5.847, 24.044], [7.631, 1.742, 23.619], [5.879, 4.409, 22.52], [4.174, 4.117, 19.597], [4.13, 8.247, 22.034], [3.542, 3.866, 17.744], [1.577, 4.459, 15.834], [5.328, 0.494, 18.338], [7.151, 0.849, 14.069], [0.785, 1.225, 17.288], [7.518, 3.551, 13.674], [7.63, 6.994, 23.616], [2.263, 9.021, 20.248], [9.375, 3.034, 23.995], [9.165, 1.406, 17.523], [9.654, 8.512, 16.699], [0.626, 6.995, 23.618], [2.364, 4.067, 20.437], [9.376, 5.843, 24.046], [9.379, 9.656, 22.519], [9.379, 0.591, 24.046], [0.626, 5.523, 22.23], [4.42, 7.973, 19.949], [2.87, -0.121, 14.416], [7.439, 0.428, 18.773], [7.703, 5.682, 19.761], [2.379, 3.037, 23.996], [0.628, 1.742, 23.623], [4.085, 9.411, 18.562], [5.4, 9.231, 13.721], [6.384, 7.244, 19.911], [8.964, 3.807, 14.594], [1.844, 3.131, 12.805], [5.784, 5.431, 15.263], [4.702, 1.146, 14.453], [8.857, -0.193, 16.316], [1.368, 5.611, 17.463], [0.378, 8.866, 14.922], [8.571, 5.272, 15.537], [2.883, 6.358, 16.916], [2.155, 8.857, 15.034], [0.069, 6.595, 16.747], [4.617, 6.979, 12.268], [1.214, 6.339, 19.135], [4.078, 6.106, 19.467], [3.284, 2.81, 14.925], [8.156, 7.667, 15.369], [2.437, 8.971, 16.732], [3.528, 5.279, 15.075], [7.183, 5.648, 17.798], [6.941, 9.549, 15.402], [6.94, 6.438, 16.201], [6.2, 4.357, 20.346], [5.829, 7.798, 16.464]]}, "notes_on_the_results": {"known_limit": "Where our DFT code holds a lanthanide's 4f shell in the core, it uses pslibrary's PAW files with an added f projector. That projector was set by agreement with VASP, so a repeat in VASP isn't wholly independent. "}, "run_times": ["melt and quench of 2 cells with the learned potential PET-MAD, 64 runs (170 atoms): 2,054 to 5,430 s each on 4 vCPUs (AMD EPYC, Intel Xeon).", "r²SCAN relaxation in our DFT code, 128 runs (170 atoms): 115 to 960 s each on 16 vCPUs (AMD EPYC, Intel Xeon).", "HSE06 single point in our DFT code, 4 runs (170 atoms): 704 to 1,156 s each on 16 vCPUs (AMD EPYC, Intel Xeon)."]}